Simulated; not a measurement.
{"formula": "Li2SrTa2O7", "space_group": "Cmcm", "property": "orbital make-up of the electronic states", "method": {"name": "r²SCAN, with Löwdin's projections of the states", "program": "our DFT code", "known_error": "In our tests on 61 crystals, our DFT code and VASP agreed within 0.05 eV on a centre and 1 point on a share nine times in ten, but another choice of orbitals often changes a share by 10 to 60% of itself, and typically moves a centre by 0.1 eV, or by 0.3 for an early metal's d and 0.7 for a metal's p."}, "notes": ["Our DFT code projects the states on free atoms' orbitals, made orthogonal by Löwdin's method, and our own script averages over energy, so counts and shares are approximate.", "A shell's centre is the mean energy of the middle 80% of its filled states, over all its element's atoms, and its marks are the means around their 10% and 90% points. Its count includes its share of the bonds, so a formally empty shell has one too.", "What a shell has below the lowest energy that is counted, as in the 2s bands of N, O and F, is left out, so its count can be short.", "Energies are from the valence-band top, and states are counted down to −12 eV. A shell may have gaps between its marks, so its centre is a mean and needn't be a level. Weight in a distant band can pull a mark far out, and the centre too.", "The shares of the highest filled and the lowest empty state are means over any states that are degenerate with them. Those within 0.3 eV can differ, since a flatter band nearby can outweigh that state.", "The rest of the states lies in shells that aren't named, such as most elements' outer s, or in no orbital, as between the atoms. Most metals' empty p shells aren't projected on, so their neighbours' counts and shares take in part of that weight.", "The empty d shell of Sr is projected on for the shares, and not for the counts.", "The d shell of Sr is wide enough to take in part of the neighbours' states, so its weight in the filled states can be too high.", "These states are calculated without spin–orbit coupling, which would split Ta 5d.", "The remaining notes are on the crystal's structure and ground state.", "The gap in r²SCAN is typically 20 to 30% too narrow, by our tests."], "structure": {"cell": {"a": 18.1, "b": 5.586, "c": 5.576}, "sites": [["Li", "8e", 0.24, 0, 0], ["Sr", "4c", 0, 0.2449, 0.25], ["Ta", "8g", 0.1155, 0.7463, 0.25], ["O", "4c", 0, 0.7911, 0.25], ["O", "8e", 0.115, 0, 0], ["O", "8e", 0.4044, 0, 0], ["O", "8g", 0.2182, 0.7202, 0.25]], "relaxed_in": "r²SCAN", "starting_structure": "a calculated one from the Materials Project"}, "values": {"filled_shells": {"Ta 5d": {"electrons_per_atom": 2.4, "centre_eV": -3.68, "lower_mark_eV": -5.1, "upper_mark_eV": -2.0}, "O 2p": {"electrons_per_atom": 5.0, "centre_eV": -2.18, "lower_mark_eV": -4.4, "upper_mark_eV": -0.5}}, "shares_within_0.3_eV_of_the_valence_band_top_percent": {"O 2p": 97, "Sr 4d": 1, "the rest": 1}, "shares_within_0.3_eV_of_the_conduction_band_bottom_percent": {"Ta 5d": 94, "O 2p": 4, "Sr 4d": 2, "the rest": 1}, "shares_of_the_highest_filled_state_percent": {"O 2p": 98, "Sr 4d": 1, "the rest": 1}, "shares_of_the_lowest_empty_state_percent": {"Ta 5d": 96, "Sr 4d": 3, "O 2p": 1}}, "ground_state": {"method": "r²SCAN", "program": "our DFT code", "energy_above_hull_meV_per_atom": 0, "magnetic_order": "none"}, "run_times": {"this_property": ["Our DFT code, r²SCAN single point with density of states, 2 runs (24 atoms, 5×5×5 k-mesh, 1,210-point k-mesh for the density of states): 39 to 40 s each on 16 vCPUs (AMD EPYC).", "Of these, the runs added for the analysis of the shells (methods run: r²SCAN) used 11 vCPU-minutes.", "Of these, the runs added for the analysis of the band edges (methods run: r²SCAN) used 10 vCPU-minutes.", "A calculation may also rest on runs that weren't added for it."]}}